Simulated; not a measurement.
{"formula": "Cs4V2S7", "space_group": "C2/m", "property": "band gap", "method": {"name": "HSE06, without phonons or spin–orbit coupling, but for the values that name the coupling", "program": "dft", "known_error": "We have no test on such crystals, and in our tests on other compounds of early transition metals HSE06 was usually wider than the measured gap, mostly an edge of absorption, by 0.4 to 1.0 eV."}, "values": {"band_gap_eV": 2.05, "gap_type": "direct", "valence_top_at": "Γ", "conduction_bottom_at": "Γ", "least_direct_gap_eV": 2.05, "band_gap_with_spin_orbit_eV": 2.05}, "structure": {"cell": {"a": 12.981, "b": 7.484, "c": 9.239, "beta": 107.59}, "sites": [["Cs", "2a", 0, 0, 0], ["Cs", "2c", 0, 0, 0.5], ["Cs", "4i", 0.3415, 0, 0.2746], ["V", "4i", 0.3574, 0, 0.7934], ["S", "2b", 0, 0.5, 0], ["S", "4i", 0.212, 0, 0.8534], ["S", "8j", 0.1319, 0.2706, 0.3334]], "relaxed_in": "r²SCAN+rVV10", "starting_structure": "a calculated one, made by putting other elements into a structure from the Materials Project or the Crystallography Open Database and relaxing it with the learned potential PET-OMat"}, "ground_state": {"method": "r²SCAN+rVV10", "program": "dft", "energy_above_hull_meV_per_atom": 41, "band_gap_eV": 1.41, "magnetic_order": "none"}, "notes_on_the_results": {"notes": ["Spin–orbit coupling doesn't change the gap in r²SCAN on this structure, and so is taken not to change HSE06's."]}, "run_times": {"this_property": ["HSE06 single point with band energies (13 atoms, 36 k-points, bands at 4 k-points): 26 s on 16 vCPUs (Intel Xeon).", "r²SCAN single point, 2 runs (13 atoms): 9 s (3×3×3 k-mesh) and 21 s (100 k-points) on 4 vCPUs (Intel Xeon).", "r²SCAN single point with band energies (13 atoms, 3×3×3 k-mesh, bands at 76 k-points): 10 s on 16 vCPUs (Intel Xeon).", "r²SCAN single point with band energies, 4 runs (13 atoms, 3×3×3 k-mesh): from 21 s to 24 s (both of those: bands at 10 k-points) on 4 vCPUs (Intel Xeon), summing to 89 s.", "r²SCAN+SOC single point with band energies (13 atoms, 3×3×3 k-mesh, with a search for the band edges over many further k-points): 17 s on 16 vCPUs (Intel Xeon).", "Together these used 22 vCPU-minutes.", "Of these, the runs added for a study of the band edges with spin–orbit coupling (methods run: r²SCAN, r²SCAN+SOC) used 15 vCPU-minutes.", "A calculation may also rest on runs that weren't added for it."]}}